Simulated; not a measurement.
{"formula": "BiTa3O9", "space_group": "P2_1/m", "property": "Seebeck coefficient against doping and temperature", "of": {"carriers": "electrons"}, "method": {"name": "Boltzmann equation at a constant relaxation time, on HSE06's bands with spin–orbit coupling, as our own script fitted them to its levels and r²SCAN's", "program": "The DFT code and BoltzTraP2 26.3.1", "known_error": "In our only tests with gaps over 1 eV in r²SCAN, on three oxides and TiCoSb, whose gaps reach 2.2 eV, it fell short of all 14 measured coefficients, typically by a third. Our checks add no k-points between the lines that a note describes, so a value can occasionally be off by several times what they show, above all where many bands cross near an edge, as in a supercell."}, "notes": ["Each mass is that of one parabolic band with as many electrons and the same conductivity or Seebeck coefficient.", "The values without an axis are for grains of all orientations side by side. In so low a symmetry the axes are the conductivity's principal ones, which are found anew at each doping and temperature.", "While one sign of carrier conducts, the coefficient depends on how the relaxation time changes with energy, and not on its length. The second set of values has scattering in proportion to the density of states, which in doped crystals missed measurements by more, nearly always falling short, and sometimes had the wrong sign.", "Doping only moves the Fermi level in the static crystal's bands, which is crude at 10²¹ per cm³. Phonon drag and polarons are left out, and whether the crystal can be so doped or so heated isn't calculated.", "The remaining notes are on the crystal's structure and ground state.", "With spin–orbit coupling a gap in r²SCAN is usually too narrow, so it needn't be nearer the real one than the gap without."], "caution": "Some of these results are doubtful; see the notes after them.", "structure": {"cell": {"a": 5.393, "b": 7.545, "c": 8.25, "beta": 92.55}, "sites": [["Bi", "2e", 0.0409, 0.25, 0.438], ["Ta", "2a", 0, 0, 0], ["Ta", "4f", 0.4729, 0.0062, 0.6995], ["O", "2e", 0.087, 0.25, 0.9838], ["O", "2e", 0.3518, 0.25, 0.6601], ["O", "2e", 0.435, 0.25, 0.3122], ["O", "4f", 0.1573, 0.5563, 0.789], ["O", "4f", 0.2664, 0.537, 0.4681], ["O", "4f", 0.3176, 0.55, 0.1228]], "relaxed_in": "r²SCAN", "starting_structure": "a calculated one from the Alexandria database"}, "values": {"net_doping_per_cm3": [1e+18, 1e+19, 1e+20, 1e+21], "seebeck_coefficient_microvolt_per_K": {"300 K": [-691, -493, -304, -141], "600 K": [-781, -582, -385, -190], "900 K": [-813, -615, -417, -219]}, "seebeck_coefficient_with_scattering_by_density_of_states_microvolt_per_K": {"300 K": [-553, -356, -166, -35], "600 K": [-698, -500, -304, -135], "900 K": [-778, -580, -384, -203]}, "seebeck_coefficient_by_axis_microvolt_per_K": {"best conducting": {"300 K": [-681, -483, -293, -126], "600 K": [-761, -563, -365, -168], "900 K": [-789, -591, -392, -192]}, "second": {"300 K": [-706, -509, -320, -157], "600 K": [-788, -589, -391, -195], "900 K": [-844, -646, -448, -252]}, "third": {"300 K": [-693, -496, -307, -150], "600 K": [-802, -604, -407, -216], "900 K": [-812, -613, -415, -214]}}, "conductivity_over_relaxation_time_1e18_per_ohm_m_s": {"300 K": [0.007, 0.07, 0.66, 4.9], "600 K": [0.004, 0.039, 0.39, 3.4], "900 K": [0.003, 0.03, 0.3, 2.8]}, "conductivity_over_relaxation_time_by_axis_1e18_per_ohm_m_s": {"best conducting": {"300 K": [0.01, 0.1, 0.94, 6.7], "600 K": [0.005, 0.05, 0.49, 4.2], "900 K": [0.0034, 0.034, 0.34, 3.0]}, "second": {"300 K": [0.0057, 0.056, 0.53, 4.3], "600 K": [0.0035, 0.035, 0.35, 3.1], "900 K": [0.0029, 0.029, 0.29, 2.8]}, "third": {"300 K": [0.0054, 0.053, 0.5, 3.7], "600 K": [0.0033, 0.033, 0.33, 3.0], "900 K": [0.0027, 0.027, 0.27, 2.5]}}, "fermi_level_above_the_conduction_band_bottom_eV": {"300 K": [-0.13, -0.07, -0.01, 0.06], "600 K": [-0.35, -0.23, -0.11, 0.02], "900 K": [-0.58, -0.4, -0.23, -0.04]}, "conductivity_mass_in_electron_masses": {"300 K": [4.0, 4.0, 4.3, 5.7], "600 K": [7.1, 7.1, 7.2, 8.2], "900 K": [9.4, 9.4, 9.4, 10]}, "seebeck_mass_in_electron_masses": {"300 K": [4.6, 4.6, 4.9, 5.6], "600 K": [4.6, 4.6, 4.6, 4.4], "900 K": [4.0, 4.0, 4.0, 3.8]}, "highest_power_factor_over_relaxation_time_1e10_W_per_m_K2_s": {"300 K": 10, "600 K": 12, "900 K": 13}, "doping_at_that_power_factor_per_cm3": {"300 K": 7e+20, "600 K": 1e+21, "900 K": 1e+21}, "seebeck_coefficient_at_that_power_factor_microvolt_per_K": {"300 K": -164, "600 K": -190, "900 K": -219}, "gap_of_these_bands_eV": 4.04}, "ground_state": {"method": "r²SCAN", "program": "dft", "energy_above_hull_meV_per_atom": 11, "magnetic_order": "none"}, "notes_on_the_results": {"notes": ["The bands are r²SCAN's, corrected by a fit to HSE06's own levels at 36 k-points. Near the edges the fit misses a point that is left out of it by about 4 meV, on average.", "The bands have a gap of 4.04 eV, against a gap of 3.22 eV in r²SCAN with spin–orbit coupling.", "Within 0.3 eV of their bottom, the conduction bands have minima at the zone-boundary point k = (0.5, 0, 0) (one valley), at the zone-boundary point k = (0, 0, 0.5) (one valley, 0.03 eV higher) and at the zone-boundary point k = (0.5, 0.5, 0) (one valley, 0.07 eV higher). Here k is in the reciprocal axes of the conventional cell. Valleys with a barrier of under 15 meV between them count as one. Where two bands cross, the interpolation can make the crossing look like a valley.", "The sums count the calculated bands' states within 1.2 eV of the band edges, with BoltzTraP2's limit on the Fermi function's argument (fd._FD_XMAX) set to 60. For the second set, our script finds the mean squared velocity at each energy in bins of 0.005 meV, on up to eight randomly shifted k-meshes.", "BoltzTraP2 interpolated the bands from 1,026 k-points that symmetry leaves distinct, and misses further points near the edges by about 2 meV. The crystal's lattice planes lie up to 8.2 Å apart, so each k-point near a band edge was put on a line of 16 across the zone, at right angles to those planes. As a check, the sums were repeated with lines of half as many, and with a Fourier series that is smoother from one line to the next, each time with other random shifts. That changes the given tables of Seebeck coefficients and conductivities by 2% or less, with a coefficient's size taken as at least 86 μV/K and at most 500.", "The highest power factor is sought among the dopings of 10¹⁷ to 10²¹ per cm³ that give the coefficient the carriers' own sign, and leave the Fermi level within 0.5 eV of the gap. At 600 and 900 K it is still rising at one of those limits.", "The remaining notes are on the crystal's structure and ground state.", "Without spin–orbit coupling, a wide gap in r²SCAN of an oxide of Bi is typically within about 10% of the measured edge of absorption."]}, "run_times": {"this_property": ["r²SCAN+SOC single point with band energies, 7 runs (26 atoms, 24 k-points): from 17 s (bands at 6 k-points) to 66 s (bands at 61 k-points) on 16 vCPUs (AMD EPYC), summing to 5.0 min.", "Gaussian-process model of a hybrid's correction to the bands, 3 runs: 2 to 3 s each on 4 vCPUs (AMD EPYC), summing to 7 s.", "HSE06+SOC single point with band energies, 4 runs (26 atoms, 12 k-points, light settings): from 64 s (bands at 6 k-points) to 80 s (bands at 9 k-points) on 32 vCPUs (AMD EPYC), summing to 4.8 min.", "r²SCAN+SOC single point with band energies, 12 runs (26 atoms, 24 k-points): from 70 s to 3.8 min (both of those: bands at 67 k-points) on 16 vCPUs (Intel Xeon), summing to 28 min.", "BoltzTraP2, band interpolation and Boltzmann transport, 3 runs (26 atoms, 16 bands): from 33 s (522 irreducible k-points) to 38 s (1,026 irreducible k-points) on 4 vCPUs (Intel Xeon), summing to 1.8 min.", "BoltzTraP2, band interpolation and search for valleys (26 atoms, 16 bands, 226 irreducible k-points): 4 s on 4 vCPUs (Intel Xeon).", "Together these used 12 vCPU-hours."]}}